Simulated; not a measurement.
{"formula": "MnSnO4", "space_group": "I-4m2", "property": "magnetic moments under pressure", "method": {"name": "r²SCAN+U (U = 1.7 eV on Mn), from cells of slightly less and more volume with the shape and atoms relaxed, at 0 K", "program": "dft", "known_error": "In our tests of r²SCAN on three strongly magnetic metals, the net moment's fall with pressure was within 12% of the measured one in two of them, but three times too small in YFe₂, and in 29 crystals whose d ln m/d ln V was 1 or more, another meta-GGA found no magnetic order in half, and typically differed by a factor of two in the rest."}, "notes": ["The values leave out spin–orbit coupling.", "The remaining notes are on the crystal's structure and ground state.", "r²SCAN+U can choose the wrong magnetic order, or give one to a crystal that really has none."], "caution": "The crystal's structure or ground state is in some doubt; see the notes after the results.", "values": {"log_moment_slope_with_log_volume": 0.81, "hydrostatic_bulk_modulus_GPa": 170}, "structure": {"cell": {"a": 3.843, "c": 9.793}, "sites": [["Mn", "2a", 0, 0, 0], ["Sn", "2c", 0, 0.5, 0.25], ["O", "4e", 0, 0, 0.1922], ["O", "4f", 0, 0.5, 0.0362]], "relaxed_in": "r²SCAN+U (U = 1.7 eV on Mn)", "starting_structure": "a calculated one from the Alexandria database"}, "ground_state": {"method": "r²SCAN+U", "program": "dft", "energy_above_hull_meV_per_atom": 147, "magnetic_order": "ferromagnetic", "kind_of_order_is_decided_in_this_method": false}, "notes_on_the_results": {"notes": ["With 2% less and more volume (steps of 0.02 in ln V), and the shape and atoms relaxed, in the same magnetic order, the pressure changes by +3.55 and −3.24 GPa, which is a bulk modulus of 170 GPa. Each 1% of volume changes a by 0.29% and c by 0.42%.", "The integral of the spin density's size, which is 0.59 μB per atom, changes by −1.54% when squeezed and by +1.69% when stretched, so d ln m/d ln V is 0.81. The net moment changes by −0.002 and +0.001 μB per formula unit.", "The remaining notes are on the crystal's structure and ground state.", "The crystal lies 147 meV per atom above another structure of this formula, one from our own calculations in space group Pbcn.", "The magnetic order is undecided, since the lowest states are too close to rank with confidence.", "The crystal comes out as a metal with its U, which suits insulators: a U favours moments, and an order of charges or orbitals that would open a gap can be missed."]}, "run_times": {"this_property": ["r²SCAN+U relaxation in a fixed cell, 7 runs (6 atoms, 1,200 k-points, spin-polarised): from 13 s (4 steps) to 39 s (2 steps) on 16 vCPUs, summing to 2.3 min."]}}